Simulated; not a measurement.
{"formula": "Na4PoS", "space_group": "I4_1/amd", "property": "spin–orbit splittings at the band edges", "method": {"name": "r²SCAN with spin–orbit coupling", "program": "dft", "known_error": "In our tests on 11 semiconductors with no atom heavier than tellurium, r²SCAN's split-off energies were typically 5% under the measured ones (in Carrier and Wei, arXiv:cond-mat/0403409), while its gaps are usually too narrow, and its spin splittings have had only one test against measurement (Sakano et al., arXiv:1205.3005)."}, "notes": ["The bands, and so the gap, were made self-consistent with spin–orbit coupling, with no atom moved.", "The crystal has an inversion, which with time reversal keeps every level twofold, so no band's spins are split.", "The remaining notes are on the crystal's structure and ground state.", "Nearly all the compounds of Po from which the hull is built are copies of like elements' compounds, so a missing competing phase is likelier than usual.", "Without spin–orbit coupling, the gap in r²SCAN+rVV10 of a compound of Pb, Bi or Po can be far wider than the real one, as it is in PbTe and Bi₂Te₃.", "With spin–orbit coupling a gap in r²SCAN+rVV10 is usually too narrow, so it needn't be nearer the real one than the gap without."], "values": {"r²SCAN_gap_without_the_coupling_eV": 2.13, "r²SCAN_gap_with_the_coupling_eV": 1.69, "valence_top_at": "Γ", "conduction_bottom_at": "Γ", "valence_spin_splitting_meV": 0, "valence_spin_splitting_coefficient_α_eV_Å": 0, "conduction_spin_splitting_meV": 0, "conduction_spin_splitting_coefficient_α_eV_Å": 0}, "structure": {"origin_choice": 2, "cell": {"a": 7.004, "c": 13.665}, "sites": [["Na", "16f", 0.2792, 0, 0], ["Po", "4a", 0, 0.75, 0.125], ["S", "4b", 0, 0.25, 0.375]], "relaxed_in": "r²SCAN+rVV10", "starting_structure": "a guess, made by putting other elements into another crystal's structure, with its cell estimated from like compounds, by learned potentials and a fit to DFT's volumes"}, "ground_state": {"method": "r²SCAN+rVV10", "program": "dft", "energy_above_hull_meV_per_atom": 35, "magnetic_order": "none"}, "notes_on_the_results": {"notes": ["Without the coupling, the valence edge at Γ has three levels within 224 meV. With it, the second pair of levels there lies 206 meV lower than the first, and the third 819 meV lower. The closest fit to one threefold level has a split-off energy of 693 meV. That doesn't count as a value, since without the coupling another level lies 676 meV lower, and the coupling here may be strong enough to mingle the two.", "Without the coupling, the conduction edge isn't a threefold level that lies clear of the other bands, so it gets no split-off energy."]}, "run_times": {"this_property": ["r²SCAN single point, 2 runs (12 atoms): 9 s (32 k-points) and 20 s (147 k-points) on 4 vCPUs (Intel Xeon).", "r²SCAN single point with band energies, 2 runs (12 atoms, 32 k-points): 9 s (bands at 3 k-points) and 26 s (bands at 40 k-points) on 4 vCPUs (Intel Xeon).", "r²SCAN+SOC single point with band energies (12 atoms, 32 k-points, with a search for the band edges over many further k-points): 48 s on 16 vCPUs (AMD EPYC).", "Together these used 17 vCPU-minutes."]}}